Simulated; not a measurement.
{"formula": "Sr8P5H", "space_group": "I-4", "property": "spin–orbit splittings at the band edges", "method": {"name": "r²SCAN with spin–orbit coupling", "program": "dft", "known_error": "In our tests on 11 semiconductors with no atom heavier than tellurium, r²SCAN's split-off energies were typically 5% under the measured ones (in Carrier and Wei, arXiv:cond-mat/0403409), while its gaps are usually too narrow, and its spin splittings have had only one test against measurement (Sakano et al., arXiv:1205.3005)."}, "notes": ["The bands, and so the gap, were made self-consistent with spin–orbit coupling, with no atom moved.", "Coordinates of k are in the reciprocal axes of the conventional cell.", "The remaining notes are on the crystal's structure and ground state.", "The gap in r²SCAN+rVV10 is typically 20 to 30% too narrow, by our tests."], "values": {"r²SCAN_gap_without_the_coupling_eV": 1.83, "r²SCAN_gap_with_the_coupling_eV": 1.82, "valence_top_at": "Γ", "conduction_bottom_at": "zone-boundary point k = (0.5, 0.5, 0)", "valence_spin_splitting_meV": 0, "valence_spin_splitting_coefficient_α_eV_Å": "under 0.05", "conduction_spin_splitting_meV": 0, "conduction_spin_splitting_coefficient_α_eV_Å": "under 0.05"}, "structure": {"cell": {"a": 9.172, "c": 9.235}, "sites": [["Sr", "8g", 0.0678, 0.1788, 0.3052], ["Sr", "8g", 0.0714, 0.3111, 0.9297], ["P", "2a", 0, 0, 0], ["P", "8g", 0.1317, 0.2489, 0.6188], ["H", "2c", 0, 0.5, 0.25]], "relaxed_in": "r²SCAN+rVV10", "starting_structure": "a calculated one from the Alexandria database"}, "ground_state": {"method": "r²SCAN+rVV10", "program": "dft", "energy_above_hull_meV_per_atom": 28, "magnetic_order": "none"}, "notes_on_the_results": {"notes": ["Without the coupling, the valence edge at Γ has three levels within 190 meV. With it, the second pair of levels there lies 28 meV lower than the first, and the third 207 meV lower. The closest fit to one threefold level has a split-off energy of 45 meV. That doesn't count as a value, since unrelated levels can fit so small an energy by chance.", "Without the coupling, the conduction edge isn't a threefold level that lies clear of the other bands, so it gets no split-off energy.", "Spins at the valence edge: the band's two branches lie within 1 meV of each other. Near Γ they have no splitting that is linear in k, or one with a coefficient under 0.05 eV Å. The fit gives about 0.012, which is too small to be resolved here.", "Spins at the conduction edge: the band's two branches lie within 1 meV of each other. Near the zone-boundary point k = (0.5, 0.5, 0) they have no splitting that is linear in k, or one with a coefficient under 0.05 eV Å. The fit gives about 0.041, which is too small to be resolved here."]}, "run_times": {"this_property": ["r²SCAN single point, 2 runs (14 atoms): 5 s (3×3×3 k-mesh) and 31 s (96 k-points) on 4 vCPUs (Intel Xeon).", "r²SCAN single point with band energies, 2 runs (14 atoms, 3×3×3 k-mesh): 18 s (bands at 14 k-points) and 31 s (bands at 44 k-points) on 4 vCPUs (Intel Xeon).", "r²SCAN+SOC single point with band energies (14 atoms, 3×3×3 k-mesh, with a search for the band edges over many further k-points): 33 s on 16 vCPUs (AMD EPYC).", "Together these used 14 vCPU-minutes."]}}